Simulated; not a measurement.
{"formula": "Y6SnTe3S2", "space_group": "C2/m", "property": "Mössbauer parameters", "of": {"nucleus": "119Sn"}, "method": {"name": "r²SCAN+rVV10", "program": "dft", "known_error": "In our tests its isomer shifts missed 27 measured ones by 0.12 mm/s on average, and its splittings were typically a quarter off, and too large for tin(II)."}, "notes": ["The parameters are for atoms at rest. Velocities are for the γ ray of 23.87 keV. The splitting has the sign of eQVzz, for the excited level's tabulated quadrupole moment Q of −132 mb (Stone, IAEA, INDC(NDS)-0833, 2021).", "The isomer shift is against CaSnO₃ or SnO₂, from the density at the nucleus by a straight line that is fitted to the measured shifts of 27 sites. How well it ranks similar crystals hasn't been tested.", "Spin–orbit coupling is left out, which can move the gradients at and beside Sn and Te. In our tests it moved some heavy elements' by next to nothing, and Bi's in Bi₂Se₃ by over half."], "caution": "Some of these results are doubtful; see the notes after them.", "values": {"sites": {"Sn": {"isomer_shift_mm_per_s": 1.88, "quadrupole_splitting_mm_per_s": -0.06}}}, "structure": {"cell": {"a": 7.215, "b": 12.472, "c": 7.442, "beta": 108.81}, "sites": [["Y", "4i", 0.2784, 0, 0.7866], ["Y", "8j", 0.2469, 0.1744, 0.2184], ["Sn", "2a", 0, 0, 0], ["Te", "2d", 0, 0.5, 0.5], ["Te", "4h", 0, 0.1614, 0.5], ["S", "4g", 0, 0.3322, 0]], "relaxed_in": "r²SCAN+rVV10", "starting_structure": "a calculated one from the Alexandria database"}, "ground_state": {"method": "r²SCAN+rVV10", "program": "dft", "energy_above_hull_meV_per_atom": 47, "magnetic_order": "none"}, "notes_on_the_results": {"notes": ["At Sn, a coarser mesh of k-points changes the quadrupole splitting by 0.02 mm/s.", "So its gradient, in 10²¹ V/m², isn't given as a value: Vzz = +0.69 at 57° to its shortest bond (to Y) and η = 0.28.", "By Löwdin's projections, Sn's valence shell holds 1.33 s and 3.40 p electrons, of which the p orbital along the axis of Vzz holds 1.13 electrons, and the two across it 1.13 each on average. These counts move charge from anions to cations, so they compare only between sites with like neighbours, and to about 0.03 electron. In our tests an imbalance of under 0.2 electron followed the gradient poorly. In a few test crystals an s electron was worth about +3.6 mm/s of shift, and a p electron −0.4."]}, "run_times": {"this_property": ["r²SCAN+rVV10 single point with electric field gradients, 2 runs (12 atoms): 15 s (288 k-points) and 32 s (648 k-points) on 16 vCPUs (AMD EPYC).", "r²SCAN+rVV10 single point (12 atoms, 288 k-points): 21 s on 16 vCPUs (AMD EPYC).", "Together these used 18 vCPU-minutes."]}}